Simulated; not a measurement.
{"title": "On bare bixbyite Sc₂O₃(111), one Sc atom takes 3 hfac", "sort": "removal by an acid", "process": "A model of a step in thermal atomic layer etching. Materials and reagents are varied systematically, so this pair needn't be a known or workable etch.", "surface": "bare bixbyite Sc₂O₃(111). The reacting atom is one of the top Sc atoms, chosen for its low coordination. It starts with 5 O as neighbours.", "notation": "Each energy is that of its equation's right side less the left, so it's negative where energy is released. What isn't in square brackets is a gas. hfac is hexafluoroacetylacetonate.", "series": [{"series": "On oxides, a metal atom takes 3 hfac", "what_changes": "the surface", "here": "bare bixbyite Sc₂O₃(111)"}, {"series": "On the (111) face of a bixbyite oxide, a metal atom takes 3 hfac", "what_changes": "the compound", "here": "Sc₂O₃"}, {"series": "On bare bixbyite Sc₂O₃(111), one Sc atom takes 3 of an anionic ligand", "what_changes": "the ligand", "here": "hfac"}, {"series": "On bare bixbyite Sc₂O₃(111), one Sc atom takes one hfac after another", "what_changes": "their number", "here": 3}, {"series": "On oxides, a metal atom takes as many hfac as its valence", "what_changes": "the surface", "here": "bare bixbyite Sc₂O₃(111)"}], "method": {"slab": "The slab was cut from the crystal, at r²SCAN+rVV10's lattice, as a stoichiometric and nonpolar one whose ending the learned potential PET-MAD chose. Both its sides were relaxed in r²SCAN+rVV10 before its lowest atoms were held. For this record DFT relaxed all but the 34 held atoms of the slab's 120 (Sc₄₈O₇₂), in a periodic cell of 13.88 by 13.88 Å at 60° (1.67 nm²) that is 27.5 Å high.", "dft": "Plane-wave PAW DFT in our DFT code, with a cutoff of 570 eV (around which the plane waves fade out), the Γ point alone, Gaussian smearing of 0.02 eV and a dipole correction. Each gas is one molecule in a box, at the same cutoff. Structures were converged on r²SCAN+rVV10's own forces, to 0.03 eV/Å unless a doubt says otherwise, by our optimiser, in which a learned potential only chooses the next point. Each energy is then a single point with a search for lower electronic states, magnetic ones included. The values in HSE06-D3(BJ), rev-vdW-DF2, RPBE and ωB97M-V are such single points on r²SCAN+rVV10's structures, and not those methods' own minima or saddles. RPBE has no dispersion term, so can put a state that dispersion binds, as it does a large adsorbed molecule, far too high.", "search": "Each changed surface was searched with the potential PET-MAD-S 1.6, learned from r²SCAN without spin, with D3(BJ) added, in 480 to 672 relaxations from random starts, short hot dynamics, ligands placed anew, hops of anions and hops of protons. Only forms in which every ligand is whole and bonded to the reacting atom, and no other metal atom has moved by over 1.6 Å, were counted. Those counts include a deeper search, from new starts and with more moves of anions, for the surface with 2 hfac on its Sc atom and 2 H on its O atoms, the surface with 3 hfac on its Sc atom and 3 H on its O atoms and the surface without its Sc atom and with 3 H in its place. The vacancy was also searched without the limit on moves, which gained 0.1 eV at most. Molecules' shapes and spins were searched with the learned potential OrbMol-v2. DFT relaxed the lowest one or few of each, and its own lowest is given. A lower form may exist.", "crystal": "The bulk crystal is Sc₂O₃ in the space group Ia-3, relaxed in r²SCAN+rVV10, with a 3×3×3 mesh of k-points."}, "known_errors": ["This sort missed our check against whether acetylacetone etches oxide powders continuously, a little or not at all, which tests only an order. Over 9 cases, the energy of an atom's whole removal from one flat face in r²SCAN+rVV10 put 7 of 20 like pairs (35%) in the measured order, where the mark was 75% and chance gives 50%. So these energies alone don't tell which oxides an acid etches. No other acid was tested. Split afterwards, 4 of 6 pairs of one valence were right, but only 3 of the other 14. The likely reason is that these energies lack the entropy of the gas that is used up, and so favour a metal that takes more ligands.", "A search with twice the effort and another seed led DFT to a form of one of the changed surfaces over 0.1 eV lower in 11 of 46 repeated cases (by up to 1.33 eV). Those repeats were made without any deeper search. On halides, slabs with 1.5 to 2.1 times the atoms changed 12 cases' energies by 0.076 eV on average (2.1% of their mean size), and by at most 0.22. VASP, on the same structures and where it found the same total moments, changed 26 cases' energies by 0.035 eV on average (1.3% of their mean size), and by at most 0.18. A finer k-mesh changed 24 cases' energies by 0.007 eV on average (0.2% of their mean size), and by at most 0.08.", "With two or more ligands on the atom, one search alone can miss a far lower form. ", "Molecules and crystals passed our check of the changes between like cases, against measured or tabulated enthalpies, which include the vibrations that these energies lack. r²SCAN+rVV10's mean errors, with their shares of the enthalpies' mean size, were 0.17 eV (5%) for 19 sublimations of halides, 0.10 eV (9%) for 13 gaseous dimers and adducts, 0.31 eV (33%) for 9 gas reactions that each exchange two to four F for Cl (half of it from InF₃ alone) and 0.33 eV (35%) for 4 reactions that form gaseous acetylacetonates. In the first two groups its values mostly lie above the enthalpies. On r²SCAN+rVV10's structures the four shares were 4, 8, 50 and 52% in HSE06-D3(BJ); 11, 10, 39 and 46% in rev-vdW-DF2; 43, 42, 41 and 53% in RPBE; 4, 5, 35 and 24% in ωB97M-V.", "Energies are electronic ones, extrapolated to no smearing, with no zero-point, thermal or entropy terms and no spin–orbit coupling. They hold for this slab and coverage, and the slab's size wasn't varied for this case.", "These are differences between minima. No barrier was calculated, nor any decomposition of the ligands, and each gas is the one written molecule, though some would condense or form larger ones."], "doubts": ["Some of these results are doubtful; see the notes after them."], "values": [{"quantity": "energy to take up the last ligand from its acid", "definition": "[the surface with 2 hfac on its Sc atom and 2 H on its O atoms] + Hhfac → [the surface with 3 hfac on its Sc atom and 3 H on its O atoms]", "eV": {"r²SCAN+rVV10": -2.06, "HSE06-D3(BJ)": -1.89, "rev-vdW-DF2": -1.58, "RPBE": -0.16, "ωB97M-V": -2.04}, "agreement": "The 4 methods with dispersion agree on the sign, and span 0.48 eV, or 23% of r²SCAN+rVV10's value. RPBE, without dispersion, has the same sign as r²SCAN+rVV10."}, {"quantity": "energy for the atom to leave with its ligands", "definition": "[the surface with 3 hfac on its Sc atom and 3 H on its O atoms] → [the surface without its Sc atom and with 3 H in its place] + Sc(hfac)₃", "eV": {"r²SCAN+rVV10": 5.04, "HSE06-D3(BJ)": 5.0, "rev-vdW-DF2": 4.02, "RPBE": 0.22, "ωB97M-V": 5.25}, "agreement": "The 4 methods with dispersion agree on the sign, and span 1.23 eV, or 24% of r²SCAN+rVV10's value. RPBE, without dispersion, has the same sign as r²SCAN+rVV10."}, {"quantity": "energy of the whole removal from this site", "definition": "[the starting surface] + 3 Hhfac → [the surface without its Sc atom and with 3 H in its place] + Sc(hfac)₃", "eV": {"r²SCAN+rVV10": -1.89, "HSE06-D3(BJ)": -1.62, "rev-vdW-DF2": -1.64, "RPBE": -1.45, "ωB97M-V": -1.9}, "agreement": "The 4 methods with dispersion agree on the sign, and span 0.28 eV, or 15% of r²SCAN+rVV10's value. RPBE, without dispersion, has the same sign as r²SCAN+rVV10."}, {"quantity": "energy of the whole removal from the bulk crystal", "definition": "[one Sc atom's share of the bulk crystal] + 3 Hhfac → Sc(hfac)₃ + 1.5 H₂O", "eV": {"r²SCAN+rVV10": -0.52, "HSE06-D3(BJ)": -0.29, "rev-vdW-DF2": -0.47, "RPBE": -0.78, "ωB97M-V": -0.57}, "agreement": "The 4 methods with dispersion agree on the sign, and span 0.28 eV, or 54% of r²SCAN+rVV10's value. RPBE, without dispersion, has the same sign as r²SCAN+rVV10."}], "notes": ["In the search for the surface with 2 hfac on its Sc atom and 2 H on its O atoms, DFT met a form 0.59 eV lower in which a ligand was no longer bonded to the reacting atom. That form was passed over, so the state may be metastable.", "With 2 hfac, 1 of the surface's own O has changed site. That state's energy includes this, on which the methods can differ much.", "With 2 hfac, a ligand is mainly bonded to a neighbouring Sc atom.", "In the search for the surface with 3 hfac on its Sc atom and 3 H on its O atoms, the learned potential met a form 1.20 eV below its own lowest, in which a ligand was no longer bonded to the reacting atom, and which DFT didn't calculate. That form was passed over, so the state may be metastable.", "With 3 hfac, the Sc atom has moved 2.3 Å from its site, and is already partly removed."], "states": {"about": "All of these are r²SCAN+rVV10's, unless a key names another method. An atom's number is its place in the cell, and a bonded neighbour is any atom within about 1.3 times the sum of the covalent radii. A slab's gap and edges are those of the whole thin slab at its k-points, surface states and underside included, so they aren't the material's own. Where a molecule has no bound empty level, its LUMO is a state of its box. The dipole is the whole cell's, and is positive where its positive end is on top. Numbers differ from state to state. Positions are those of the reacting atom, its ligands and their bonded neighbours, or of the atoms around a vacancy, with the vacuum along +z.", "each": [{"state": "the starting surface", "formula": "Sc₄₈O₇₂", "bonded_neighbours_Å": {"Sc23": "O100 2.03, O74 2.04, O104 2.08, O101 2.09, O83 2.23"}, "bonds_that_tie_it_to_the_surface_Å": {"Sc23": [2.03, 2.04, 2.08, 2.09, 2.23]}, "bader_charges_e": {"Sc23": 2.08}, "gap_eV": {"r²SCAN+rVV10": 4.13, "HSE06-D3(BJ)": 5.11}, "band_edges_from_the_vacuum_eV": {"r²SCAN+rVV10": {"highest_filled": -6.4, "lowest_empty": -2.27}, "HSE06-D3(BJ)": {"highest_filled": -7.08, "lowest_empty": -1.97}}, "dipole_e_Å": 0.0, "positions_Å": "Sc23 18.87 11.12 12.78; O74 19.23 11.01 10.78; O83 17.01 12.08 12.01; O100 17.41 9.79 13.26; O101 19.23 13.15 13.15; O104 20.63 10.08 13.15"}, {"state": "the surface with 2 hfac on its Sc atom and 2 H on its O atoms", "formula": "Sc₄₈C₁₀H₄O₇₆F₁₂", "other_starts_relaxed_by_dft_lie_higher_by_eV": [0.19, 0.43], "bonded_neighbours_Å": {"Sc23": "O101 1.96, O104 2.06, O74 2.12, O83 2.13, O121 2.19", "H135": "O100 0.96", "H136": "O102 0.96"}, "bonds_that_tie_it_to_the_surface_Å": {"Sc23": [1.96, 2.06, 2.12, 2.13]}, "ligands'_bonds_to_metal_atoms_Å": ["hfac: O121–Sc23 2.19, O133–Sc27 2.17", "hfac: O137–Sc20 2.42, O137–Sc22 2.31, O137–Sc23 2.75, O149–Sc22 2.16"], "rise_from_its_starting_place_Å": 0.11, "bader_charges_e": {"Sc23": 2.09, "O121": -1.24, "O133": -1.24, "O137": -1.3, "O149": -1.21, "sum over the ligands": -1.7}, "gap_eV": {"r²SCAN+rVV10": 2.64, "HSE06-D3(BJ)": 3.7}, "dipole_e_Å": -0.13}, {"state": "the surface with 3 hfac on its Sc atom and 3 H on its O atoms", "formula": "Sc₄₈C₁₅H₆O₇₈F₁₈", "other_starts_relaxed_by_dft_lie_higher_by_eV": [0.0, 0.0, 0.03], "bonded_neighbours_Å": {"Sc23": "O100 1.93, O104 2.05, O105 2.16, O148 2.16, O133 2.20, O151 2.21", "H135": "O101 0.97", "H150": "O74 0.98", "H165": "O97 0.96"}, "bonds_that_tie_it_to_the_surface_Å": {"Sc23": [1.93, 2.05, 2.16]}, "ligands'_bonds_to_metal_atoms_Å": ["hfac: O121–Sc22 2.14, F125–Sc48 2.46, O133–Sc23 2.20", "hfac: O136–Sc37 2.26, F139–Sc31 2.43, O148–Sc23 2.16", "hfac: O151–Sc23 2.21, F160–Sc45 2.39, O163–Sc41 2.16"], "rise_from_its_starting_place_Å": 1.5, "bader_charges_e": {"Sc23": 2.12, "O121": -1.26, "O133": -1.24, "O136": -1.27, "O148": -1.23, "O151": -1.24, "O163": -1.26, "sum over the ligands": -2.61}, "gap_eV": {"r²SCAN+rVV10": 2.73, "HSE06-D3(BJ)": 3.78}, "band_edges_from_the_vacuum_eV": {"r²SCAN+rVV10": {"highest_filled": -6.59, "lowest_empty": -3.86}, "HSE06-D3(BJ)": {"highest_filled": -7.28, "lowest_empty": -3.5}}, "dipole_e_Å": -0.17, "positions_Å": "Sc22 15.71 10.78 12.77; Sc23 18.97 9.41 14.29; Sc31 22.85 4.81 12.35; Sc37 20.96 7.96 12.56; Sc41 19.06 5.37 12.47; Sc45 17.32 1.93 12.57; Sc48 13.54 13.84 12.37; O74 19.31 10.98 10.81; O97 13.81 9.90 13.70; O100 17.30 9.66 13.35; O101 19.22 13.40 13.25; O104 20.59 9.98 13.16; O105 19.04 7.62 13.09; O121 15.64 11.94 14.56; C122 15.91 12.83 15.40; C123 14.65 13.60 15.84; F124 14.86 14.56 16.74; F125 14.10 14.22 14.74; F126 13.73 12.77 16.31; C127 17.14 13.19 15.94; C128 18.32 12.44 15.74; C129 19.61 13.03 16.36; F130 19.61 14.37 16.38; F131 19.73 12.60 17.62; F132 20.70 12.64 15.68; O133 18.43 11.33 15.21; H134 17.19 14.07 16.56; H135 19.22 12.44 13.22; O136 22.11 7.51 14.45; C137 22.09 6.96 15.58; C138 22.94 5.68 15.65; F139 22.41 4.78 14.74; F140 24.19 5.92 15.28; F141 22.95 5.06 16.82; C142 21.44 7.33 16.76; C143 20.64 8.47 16.86; C144 20.09 8.83 18.26; F145 20.95 9.66 18.88; F146 19.92 7.75 19.04; F147 18.91 9.46 18.16; O148 20.34 9.25 15.95; H149 21.59 6.71 17.63; H150 19.55 10.70 11.72; O151 17.94 7.96 15.60; C152 17.02 7.28 16.06; C153 15.84 8.07 16.69; F154 16.07 8.24 18.00; F155 15.72 9.28 16.13; F156 14.67 7.43 16.56; C157 16.96 5.87 16.19; C158 17.76 4.98 15.50; C159 17.53 3.49 15.80; F160 16.87 2.94 14.69; F161 16.75 3.23 16.84; F162 18.66 2.82 15.93; O163 18.60 5.18 14.58; H164 16.19 5.47 16.83; H165 13.77 9.96 14.66"}, {"state": "Hhfac", "formula": "C₅H₂O₂F₆", "bonded_neighbours_Å": {"H1": "O14 1.01"}, "bader_charges_e": {"H1": 0.65, "O14": -1.16}}, {"state": "the surface without its Sc atom and with 3 H in its place", "formula": "Sc₄₇H₃O₇₂", "other_starts_relaxed_by_dft_lie_higher_by_eV": [0.06, 0.16], "bonded_neighbours_Å": {"H120": "O99 0.96", "H121": "O100 0.97", "H122": "O103 0.96", "O73": "Sc43 2.01, Sc21 2.04, Sc27 2.10", "O100": "H121 0.97, Sc32 2.12, Sc26 2.12", "O82": "Sc26 2.05, Sc27 2.06, Sc22 2.06", "O99": "H120 0.96, Sc22 2.09, Sc20 2.14", "O103": "H122 0.96, Sc42 2.11, Sc36 2.13"}, "gap_eV": {"r²SCAN+rVV10": 4.08, "HSE06-D3(BJ)": 5.05}, "dipole_e_Å": 0.23, "positions_Å": "O73 19.26 11.00 10.71; O82 16.88 12.12 12.04; O99 17.07 9.59 13.70; O100 19.22 13.31 13.21; O103 20.94 9.84 13.58; H120 17.29 9.48 14.62; H121 19.14 12.40 12.90; H122 20.18 10.25 14.00"}, {"state": "Sc(hfac)₃", "formula": "ScC₁₅H₃O₆F₁₈", "bonded_neighbours_Å": {"Sc1": "O30 2.09, O28 2.09, O16 2.09, O14 2.09, O2 2.09, O42 2.09"}, "bader_charges_e": {"Sc1": 2.19, "O2": -1.22, "O14": -1.22, "O16": -1.22, "O28": -1.22, "O30": -1.22, "O42": -1.22}, "homo_lumo_gap_eV": {"r²SCAN+rVV10": 3.13, "HSE06-D3(BJ)": 3.97}, "positions_Å": "Sc1 10.62 11.24 11.90; O2 11.21 13.23 12.19; C3 12.30 13.75 12.54; C4 12.27 15.29 12.57; F5 11.95 15.76 11.36; F6 11.34 15.71 13.44; F7 13.44 15.82 12.93; C8 13.47 13.08 12.90; C9 13.51 11.69 12.88; C10 14.80 10.97 13.29; F11 14.56 10.18 14.34; F12 15.78 11.82 13.63; F13 15.25 10.21 12.29; O14 12.58 10.91 12.56; H15 14.34 13.65 13.19; O16 9.75 11.11 13.79; C17 9.30 10.14 14.46; C18 8.78 10.54 15.85; F19 9.77 11.11 16.56; F20 7.79 11.42 15.73; F21 8.33 9.48 16.55; C22 9.24 8.81 14.06; C23 9.70 8.44 12.80; C24 9.61 6.97 12.37; F25 8.87 6.86 11.25; F26 9.06 6.19 13.30; F27 10.84 6.50 12.10; O28 10.20 9.20 11.92; H29 8.83 8.07 14.72; O30 8.83 11.84 11.01; C31 8.51 12.08 9.82; C32 7.05 12.55 9.65; F33 6.85 13.66 10.37; F34 6.74 12.81 8.38; F35 6.22 11.61 10.10; C36 9.32 11.96 8.69; C37 10.63 11.51 8.82; C38 11.51 11.37 7.57; F39 10.86 11.71 6.45; F40 11.93 10.11 7.45; F41 12.58 12.17 7.68; O42 11.22 11.20 9.89; H43 8.92 12.20 7.72"}, {"state": "H₂O", "formula": "H₂O", "bonded_neighbours_Å": {"H1": "O2 0.96"}, "bader_charges_e": {"H1": 0.57, "O2": -1.14}}]}, "notes_on_the_results": {"doubts": ["In the surface with 3 hfac on its Sc atom and 3 H on its O atoms the ligands come within 2.7 Å of their periodic images, so its energy is that of a crowded layer."]}, "run_times": ["r²SCAN+rVV10 relaxation in our DFT code, with the learned potential PET-MAD choosing the steps, 18 runs (120 to 165 atoms): 40 to 781 s each on 16 vCPUs (AMD EPYC, Intel Xeon).", "r²SCAN+rVV10 single point in our DFT code, with a search for lower electronic states, 18 runs (120 to 165 atoms): 89 to 815 s each on 16 vCPUs (AMD EPYC, AMD EPYC 9755, Intel Xeon, Intel Xeon 6975P-C, Intel Xeon Platinum 8488C).", "search for low forms with the learned potential PET-MAD and D3(BJ), 9 runs (122 to 165 atoms): 1,750 to 9,375 s each on 16 vCPUs (AMD EPYC, Intel Xeon).", "search for low forms with the learned potential PET-MAD and D3(BJ) (120 atoms): 2,030 s on 32 vCPUs (Intel Xeon).", "rev-vdW-DF2 single point in our DFT code, with a search for lower electronic states, 5 runs (120 to 165 atoms): 44 to 108 s each on 16 vCPUs (AMD EPYC, Intel Xeon).", "RPBE single point in our DFT code, with a search for lower electronic states, 5 runs (120 to 165 atoms): 34 to 87 s each on 16 vCPUs (AMD EPYC).", "HSE06-D3(BJ) single point in our DFT code, with a search for lower electronic states (120 atoms): 22 s on one H200.", "ωB97M-V single point in our DFT code, with a search for lower electronic states, 3 runs (120 to 122 atoms): 44 to 60 s each on one H200.", "HSE06-D3(BJ) single point in our DFT code, with a search for lower electronic states, 4 runs (122 to 165 atoms): 22 to 23 s each on one H100.", "ωB97M-V single point in our DFT code, with a search for lower electronic states, 2 runs (150 to 165 atoms): 54 to 70 s each on one H100.", "search for a molecule's low forms with the learned potential OrbMol-v2, 3 runs (3 to 43 atoms): 8 to 362 s each on 8 vCPUs (AMD EPYC).", "r²SCAN+rVV10 relaxation of a molecule in our DFT code, with the learned potential OrbMol-v2 choosing the steps, 3 runs (3 to 43 atoms): 14 to 89 s each on 16 vCPUs (AMD EPYC).", "r²SCAN+rVV10 single point of a molecule in our DFT code, with a search for lower electronic states, 2 runs (15 to 43 atoms): 29 to 282 s each on 16 vCPUs (AMD EPYC, Intel Xeon).", "rev-vdW-DF2 single point of a molecule in our DFT code, with a search for lower electronic states, 2 runs (15 to 43 atoms): 20 to 120 s each on 16 vCPUs (AMD EPYC, AMD EPYC 9755).", "RPBE single point of a molecule in our DFT code, with a search for lower electronic states, 2 runs (15 to 43 atoms): 13 to 81 s each on 16 vCPUs (AMD EPYC, Intel Xeon).", "HSE06-D3(BJ) single point of a molecule in our DFT code, with a search for lower electronic states (15 atoms): 19 s on one H200.", "ωB97M-V single point of a molecule in our DFT code, with a search for lower electronic states (15 atoms): 22 s on one H200.", "HSE06-D3(BJ) single point of a molecule in our DFT code, with a search for lower electronic states (43 atoms): 778 s on 16 vCPUs (Intel Xeon).", "a run of our DFT code that needed more memory (43 atoms): 251 s on 16 vCPUs (Intel Xeon).", "ωB97M-V single point of a molecule in our DFT code, with a search for lower electronic states (43 atoms): 1,080 s on 32 vCPUs (Intel Xeon).", "r²SCAN+rVV10 single point of a molecule in our DFT code, with a search for lower electronic states (3 atoms): 32 s on 8 vCPUs (AMD EPYC).", "rev-vdW-DF2 single point of a molecule in our DFT code, with a search for lower electronic states (3 atoms): 18 s on 8 vCPUs (AMD EPYC).", "RPBE single point of a molecule in our DFT code, with a search for lower electronic states (3 atoms): 11 s on 8 vCPUs (AMD EPYC).", "HSE06-D3(BJ) single point of a molecule in our DFT code, with a search for lower electronic states (3 atoms): 20 s on 8 vCPUs (AMD EPYC).", "ωB97M-V single point of a molecule in our DFT code, with a search for lower electronic states (3 atoms): 66 s on 8 vCPUs (AMD EPYC).", "r²SCAN+rVV10 single point of the bulk crystal in our DFT code, with a search for lower electronic states (40 atoms): 22 s on 16 vCPUs (AMD EPYC).", "rev-vdW-DF2 single point of the bulk crystal in our DFT code, with a search for lower electronic states (40 atoms): 17 s on 16 vCPUs (AMD EPYC).", "RPBE single point of the bulk crystal in our DFT code, with a search for lower electronic states (40 atoms): 10 s on 16 vCPUs (AMD EPYC).", "HSE06-D3(BJ) single point of the bulk crystal in our DFT code, with a search for lower electronic states (40 atoms): 30 s on one H200.", "ωB97M-V single point of the bulk crystal in our DFT code, with a search for lower electronic states (40 atoms): 59 s on one H100."]}